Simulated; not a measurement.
{"material": "amorphous La₂Hf₂O₇", "defect": "H in place of O", "method": "These results are calculated by density functional theory, in the hybrid HSE06 unless a key names another functional. The film is modelled by 6 periodic cells, with no surface, which were chosen from 8 for a low energy and a wide gap. First the learned potential PET-MAD-S 1.6 quenched them from the melt at about 80 K/ps, with springs to keep hot anions from pairing. r²SCAN then aged each by keeping whichever of over 100 local disturbances lowered it, and r²SCAN+rVV10 relaxed it to zero stress. Plain r²SCAN then relaxed its atoms once more. Each site is a random O atom of a cell. The film only relaxes about the defect, and isn't melted or annealed with it, so an impurity that was there during growth may be bonded otherwise. Our plane-wave PAW DFT code relaxed each charge at fixed volume and spin, first in r²SCAN (500 eV) from distorted starts and from the neighbouring charges' structures, and then in HSE06 (450 eV) from the best of those, at Γ. Spin–orbit coupling and zero-point motion are left out. Charged cells have Kumagai and Oba's correction, and vertical levels that of Gake et al., both in our own code, with the film's dielectric constants from perturbation theory in r²SCAN, at Γ in one to three of its cells.", "known_error": "In our tests, mostly on vacancies, H and main-group guests in oxides and nitrides, a site's thermodynamic level in HSE06 moved by 0.05 eV in VASP at the same structures (root mean square), by 0.2 in a cell four times as large, and by 0.2 with 60% more starts, which moved a mean of six sites by 0.1. Most hardly moved, and a few by 1 eV or more. Those starts moved HSE06's vertical levels by 0.4 eV, and formation energies in both HSE06 and r²SCAN by 0.2, apart from two sites in Si₃N₄. Where we compared them, HSE06's gaps of such cells lay from about 1.5 eV under measured ones (SiO₂ and AlN) to about 1 over (Nb₂O₅), so whether a level near an edge is in a real film's gap isn't settled.", "check_against_measurements": "In HSE06, eleven vertical levels in amorphous oxides were 0.9 eV from measured absorption, photoemission and detrapping energies (root mean square), which misses our bar of 0.6, though an absorption also has the attraction that these leave out. The error in a change was 1.2 eV, against 2.1 for predicting none. HSE06's thermodynamic levels in two silicate glasses failed against redox potentials in melts: under 80% of pairs were in order, and changes were worse than predicting none. A melt compensates each charge and these cells don't, and the errors follow the defect's charge, by about 1 eV for each unit.", "definitions": "A level is the Fermi level at which two relaxed charges are equal in energy, whatever barrier lies between them. A vertical level keeps the atoms of its first charge, and has no attraction between electron and hole. Each method's edges are its own highest filled and lowest empty levels of the same cell with nothing added. They can be tail states, and they and the film's own traps can lie on the miscoordinated atoms that a fast quench leaves. U is the level at which a charge gains an electron less that at which it loses one. It is given only at sites where every carrier is on or beside the defect, so its mean needn't be the difference of the mean levels. A carrier counts as spread if under about half of it lies in a sphere of 15 atoms' volume. So small a cell can't hold a shallow, hydrogen-like state. A state with no unpaired electron is spin-restricted. Each method has its own state of each charge, which is the lowest that it found, except that one with a spread carrier has to be 0.7 eV lower to count, and one with a carrier trapped elsewhere 0.5 eV. Charges that weren't tried can be lower, as the film itself can trap further carriers. A bond is any contact within 0.45 Å of the covalent radii's sum that no third atom bridges at over 80°. Formation energies have the Fermi level at the method's own valence edge, and exchange atoms with H₂ molecules and O₂ molecules. They leave out what the glass itself gained, where undoing the defect shows a gain.", "charges_tried": ["+1", "0", "−1"], "sites": 6, "levels": [{"charges": "+1/0", "above_valence_edge_in_hse06_ev": {"mean": 4.48, "standard_deviation": 0.21, "sites": 6}, "below_conduction_edge_in_hse06_ev": {"mean": 0.85, "standard_deviation": 0.22, "sites": 6}, "above_valence_edge_by_site_in_hse06_ev": [4.66, 4.29, 4.64, 4.18, 4.67, 4.46], "above_valence_edge_where_all_carriers_are_on_or_beside_the_defect_in_hse06_ev": {"mean": 4.66, "standard_deviation": 0.02, "sites": 3}, "above_valence_edge_in_r2scan_ev": {"mean": 3.66, "standard_deviation": 0.21, "sites": 6}, "notes_on_hse06": ["At 3 of the 6 sites a carrier lies mainly on the film's atoms beyond the defect's first neighbours at charge 0, in a trap that the film has anyway or that the defect made.", "At 1 of the 6 sites the spin changes on the atoms beside the H, and hardly on the H itself."]}, {"charges": "0/−1", "above_valence_edge_in_hse06_ev": {"mean": 4.38, "standard_deviation": 0.32, "sites": 6}, "below_conduction_edge_in_hse06_ev": {"mean": 0.95, "standard_deviation": 0.35, "sites": 6}, "above_valence_edge_by_site_in_hse06_ev": [4.05, 4.52, 4.83, 4.25, 4.05, 4.58], "above_valence_edge_where_all_carriers_are_on_or_beside_the_defect_in_hse06_ev": {"mean": 4.31, "standard_deviation": 0.45, "sites": 3}, "above_valence_edge_in_r2scan_ev": {"mean": 3.67, "standard_deviation": 0.27, "sites": 6}, "notes_on_hse06": ["At 3 of the 6 sites a carrier lies mainly on the film's atoms beyond the defect's first neighbours at charge 0 and −1, in a trap that the film has anyway or that the defect made.", "At 1 of the 6 sites the spin changes on the atoms beside the H, and hardly on the H itself."]}, {"charges": "+1/−1", "above_valence_edge_in_hse06_ev": {"mean": 4.43, "standard_deviation": 0.18, "sites": 6}, "below_conduction_edge_in_hse06_ev": {"mean": 0.9, "standard_deviation": 0.21, "sites": 6}, "above_valence_edge_by_site_in_hse06_ev": [4.36, 4.41, 4.73, 4.22, 4.36, 4.52], "above_valence_edge_where_all_carriers_are_on_or_beside_the_defect_in_hse06_ev": {"mean": 4.48, "standard_deviation": 0.22, "sites": 3}, "above_valence_edge_in_r2scan_ev": {"mean": 3.67, "standard_deviation": 0.16, "sites": 6}, "notes_on_hse06": ["At 3 of the 6 sites a carrier lies mainly on the film's atoms beyond the defect's first neighbours at charge −1, in a trap that the film has anyway or that the defect made."]}], "vertical_levels": [{"from_charge": "0", "to_charge": "+1", "above_valence_edge_in_hse06_ev": {"mean": 3.56, "standard_deviation": 0.09, "sites": 2}, "below_conduction_edge_in_hse06_ev": {"mean": 1.84, "standard_deviation": 0.01, "sites": 2}, "above_valence_edge_by_site_in_hse06_ev": [null, null, 3.49, null, 3.62, null], "notes_on_hse06": ["At 4 of the 6 sites there is no value, as a carrier lay away from the defect, the orbital nearest the gap wasn't the defect's, the changed state wasn't found on it, or a calculation failed. The mean leaves such sites out."]}, {"from_charge": "−1", "to_charge": "0", "above_valence_edge_in_hse06_ev": {"mean": 3.48, "standard_deviation": 0.96, "sites": 2}, "below_conduction_edge_in_hse06_ev": {"mean": 1.91, "standard_deviation": 1.03, "sites": 2}, "above_valence_edge_by_site_in_hse06_ev": [null, null, 4.16, null, 2.8, null], "notes_on_hse06": ["At 4 of the 6 sites there is no value, as a carrier lay away from the defect, the orbital nearest the gap wasn't the defect's, the changed state wasn't found on it, or a calculation failed. The mean leaves such sites out."]}], "u_by_charge_in_hse06_ev": {"0": {"mean": -0.35, "standard_deviation": 0.47, "sites": 3}}, "states_in_hse06": [{"charge": "+1", "sites_where_it_is_the_lowest_of_the_charges_tried_somewhere_in_the_gap": 6, "sites_by_unpaired_electrons": {"0": 6}, "bonds_of_the_added_H": {"Hf": {"mean_number": 2.2, "mean_length_angstrom": 2.13}, "La": {"mean_number": 1.2, "mean_length_angstrom": 2.51}}, "formation_energy_in_hse06_ev": {"mean": 0.95, "standard_deviation": 0.17, "sites": 6}, "formation_energy_in_r2scan_ev": {"mean": 1.91, "standard_deviation": 0.16, "sites": 6}}, {"charge": "0", "sites_by_where_its_carriers_lie": {"on or beside the defect": 3, "some trapped elsewhere in the film": 3}, "sites_where_it_is_the_lowest_of_the_charges_tried_somewhere_in_the_gap": 4, "sites_by_unpaired_electrons": {"1": 6}, "sites_by_element_with_most_spin": {"Hf": 5, "La": 1}, "the_guests_spin_and_bonds_are_of": "the 3 of these sites with no carrier elsewhere", "spin_on_the_added_H_where_the_state_has_unpaired_electrons": {"mean": 0.15, "standard_deviation": 0.02, "sites": 3}, "bonds_of_the_added_H": {"Hf": {"mean_number": 2.0, "mean_length_angstrom": 2.13}, "La": {"mean_number": 1.3, "mean_length_angstrom": 2.51}}, "formation_energy_in_hse06_ev": {"mean": 5.43, "standard_deviation": 0.37, "sites": 6}, "formation_energy_in_r2scan_ev": {"mean": 5.57, "standard_deviation": 0.36, "sites": 6}}, {"charge": "−1", "sites_by_where_its_carriers_lie": {"on or beside the defect": 3, "some trapped elsewhere in the film": 3}, "sites_where_it_is_the_lowest_of_the_charges_tried_somewhere_in_the_gap": 6, "sites_by_unpaired_electrons": {"0": 6}, "the_guests_spin_and_bonds_are_of": "the 3 of these sites with no carrier elsewhere", "bonds_of_the_added_H": {"Hf": {"mean_number": 1.7, "mean_length_angstrom": 2.08}, "La": {"mean_number": 1.7, "mean_length_angstrom": 2.42}}, "formation_energy_in_hse06_ev": {"mean": 9.81, "standard_deviation": 0.39, "sites": 6}, "formation_energy_in_r2scan_ev": {"mean": 9.24, "standard_deviation": 0.37, "sites": 6}}], "film": {"cells": 6, "atoms_in_a_cell": {"Hf": 20, "La": 20, "O": 70}, "atoms_of_all_its_cells_by_number_of_bonds_in_r2scan": {"Hf": {"5": 11, "6": 97, "7": 12}, "La": {"5": 4, "6": 22, "7": 49, "8": 41, "9": 4}, "O": {"2": 1, "3": 117, "4": 283, "5": 19}}, "density_in_r2scan_rvv10_g_per_cm3": 7.65, "static_dielectric_constant_in_r2scan": 21.95, "electronic_dielectric_constant_in_r2scan": 4.19, "gap_in_hse06_ev": 5.33, "gap_in_r2scan_ev": 4.24, "cells_found_to_trap_one_hole_stably_with_nothing_added_in_hse06": "6 of 6", "level_of_that_hole_above_valence_edge_in_hse06_ev": {"mean": 0.78, "standard_deviation": 0.09, "sites": 6}, "cells_found_to_trap_one_electron_stably_with_nothing_added_in_hse06": "6 of 6", "level_of_that_electron_above_valence_edge_in_hse06_ev": {"mean": 4.6, "standard_deviation": 0.2, "sites": 6}}, "run_times": ["a batch of r²SCAN relaxations in our DFT code, 79 runs (110 atoms): 16 to 1,226 s each on 16 vCPUs (AMD EPYC, Intel Xeon).", "a batch of HSE06 relaxations in our DFT code, 34 runs (2 to 110 atoms): 13 to 1,579 s each on 16 vCPUs (AMD EPYC, Intel Xeon).", "a batch of HSE06 single points in our DFT code, 2 runs (110 atoms): 181 to 214 s each on 16 vCPUs (AMD EPYC)."]}